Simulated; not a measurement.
{"formula": "Hg3TeSe2", "space_group": "Cc", "property": "orbital make-up of the electronic states", "method": {"name": "r²SCAN+rVV10, with Löwdin's projections of the states", "program": "our DFT code", "known_error": "In our tests on 61 crystals, our DFT code and VASP agreed within 0.05 eV on a centre and 1 point on a share nine times in ten, but another choice of orbitals often changes a share by 10 to 60% of itself, and typically moves a centre by 0.1 eV, or by 0.3 for an early metal's d and 0.7 for a metal's p."}, "notes": ["Our DFT code projects the states on free atoms' orbitals, made orthogonal by Löwdin's method, and our own script averages over energy, so counts and shares are approximate.", "A shell's centre is the mean energy of the middle 80% of its filled states, over all its element's atoms, and its marks are the means around their 10% and 90% points. Its count includes its share of the bonds, so a formally empty shell has one too.", "Energies are from the Fermi level, and states are counted down to −17 eV. A shell may have gaps between its marks, so its centre is a mean and needn't be a level. Weight in a distant band can pull a mark far out, and the centre too.", "Densities of states are of both spins, and are converged to about 5%, except beside narrow peaks and in dips. Those at the Fermi level are averaged over about 0.1 eV, so beside a steep edge they take in its tail.", "The rest of the states lies in shells that aren't named, such as most elements' outer s, or in no orbital, as between the atoms. Most metals' empty p shells aren't projected on, so their neighbours' counts and shares take in part of that weight.", "These states are calculated without spin–orbit coupling, which would split Hg 5d, Se 4p and Te 5p."], "caution": "The crystal's structure or ground state is in some doubt; see the notes after the results.", "values": {"filled_shells": {"Hg 5d": {"electrons_per_atom": 10.0, "centre_eV": -6.83, "lower_mark_eV": -7.2, "upper_mark_eV": -5.7}, "Te 5s": {"electrons_per_atom": 1.9, "centre_eV": -11.23, "lower_mark_eV": -11.6, "upper_mark_eV": -6.7}, "Te 5p": {"electrons_per_atom": 4.8, "centre_eV": -2.33, "lower_mark_eV": -6.1, "upper_mark_eV": -0.7}, "Se 4p": {"electrons_per_atom": 4.9, "centre_eV": -2.71, "lower_mark_eV": -6.5, "upper_mark_eV": -0.9}}, "states_at_the_fermi_level_per_eV_per_atom": 0.006, "mean_states_per_eV_per_atom_in_ranges_from_the_fermi_level": {"−1.5 to 0 eV": 0.56, "−0.3 to 0 eV": 0.13, "0 to 0.3 eV": 0.002, "0 to 1.5 eV": 0.062}, "shares_at_the_fermi_level_percent": {"Se 4p": 52, "Te 5p": 35, "Hg 5d": 11, "the rest": 2}, "states_at_the_fermi_level_per_eV_per_atom_of_its_element": {"Hg 5d": 0.001, "Te 5s": 0.0, "Te 5p": 0.013, "Se 4p": 0.01}}, "structure": {"cell": {"a": 7.672, "b": 13.311, "c": 7.678, "beta": 109.4}, "sites": [["Hg", "4a", 0, 0.0821, 0], ["Hg", "4a", 0.0125, 0.2416, 0.5049], ["Hg", "4a", 0.0147, 0.4068, 0.0239], ["Te", "4a", 0.3866, 0.0853, 0.136], ["Se", "4a", 0.3823, 0.2555, 0.635], ["Se", "4a", 0.3828, 0.4181, 0.1321]], "relaxed_in": "r²SCAN+rVV10", "starting_structure": "a calculated one from the Alexandria database"}, "ground_state": {"method": "r²SCAN+rVV10", "program": "our DFT code", "energy_above_hull_meV_per_atom": 21, "magnetic_order": "none"}, "notes_on_the_results": {"notes": ["Within 1.5 eV of the Fermi level the density of states, per eV and atom and averaged over about 0.1 eV, is highest (0.92) at the lower end of that range. Within 1.5 eV of the Fermi level it is lowest (0.002) at +0.10 eV.", "The remaining notes are on the crystal's structure and ground state.", "The ground state's bands, in r²SCAN+rVV10, touch or overlap only slightly, and that functional can close a real gap."]}, "run_times": {"this_property": ["Our DFT code, r²SCAN+rVV10 single point with density of states (12 atoms, 180 k-points, 1,089-point k-mesh for the density of states): 3.5 min on 16 vCPUs (Intel Xeon)."]}}